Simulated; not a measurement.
{"formula": "BaLuCuSe2S", "space_group": "Cmcm", "property": "spin–orbit splittings at the band edges", "method": {"name": "r²SCAN with spin–orbit coupling", "program": "dft", "known_error": "In our tests on 11 semiconductors with no atom heavier than tellurium, r²SCAN's split-off energies were typically 5% under the measured ones (in Carrier and Wei, arXiv:cond-mat/0403409), while its gaps are usually too narrow, and its spin splittings have had only one test against measurement (Sakano et al., arXiv:1205.3005)."}, "notes": ["The bands, and so the gap, were made self-consistent with spin–orbit coupling, with no atom moved.", "The crystal has an inversion, which with time reversal keeps every level twofold, so no band's spins are split.", "Coordinates of k are in the reciprocal axes of the conventional cell.", "The remaining notes are on the crystal's structure and ground state.", "r²SCAN puts Cu's and Ag's filled d levels too high, so such a compound's gap is typically 0.6 to 1.1 eV too narrow, and can close."], "values": {"r²SCAN_gap_without_the_coupling_eV": 1.21, "r²SCAN_gap_with_the_coupling_eV": 1.18, "valence_top_at": "Γ", "conduction_bottom_at": "zone-boundary point k = (0, 1, 0)", "valence_split_off_energy_eV": 0.13, "valence_spin_splitting_meV": 0, "valence_spin_splitting_coefficient_α_eV_Å": 0, "conduction_spin_splitting_meV": 0, "conduction_spin_splitting_coefficient_α_eV_Å": 0}, "structure": {"cell": {"a": 4.065, "b": 13.865, "c": 10.22}, "sites": [["Ba", "4c", 0, 0.2634, 0.25], ["Lu", "4a", 0, 0, 0], ["Cu", "4c", 0, 0.5293, 0.25], ["Se", "8f", 0, 0.3656, 0.5572], ["S", "4c", 0, 0.9398, 0.25]], "relaxed_in": "r²SCAN", "starting_structure": "a calculated one from the Open Quantum Materials Database"}, "ground_state": {"method": "r²SCAN", "program": "dft", "energy_above_hull_meV_per_atom": 0, "magnetic_order": "none"}, "notes_on_the_results": {"notes": ["Without the coupling, the valence edge at Γ has three levels within 149 meV. With it, the second pair of levels there lies 110 meV lower than the first, and the third 215 meV lower. That fits one threefold level which the crystal field has split, with a split-off energy of 125 meV, though the levels' orbitals weren't examined.", "Without the coupling, the conduction edge isn't a threefold level that lies clear of the other bands, so it gets no split-off energy."]}, "run_times": {"this_property": ["r²SCAN+SOC single point with band energies (12 atoms, 48 k-points, with a search for the band edges over many further k-points): 22 s on 16 vCPUs (Intel Xeon)."]}}